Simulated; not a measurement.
{"formula": "Y2O2Se", "space_group": "P-3m1", "property": "phonon spectrum", "method": {"name": "harmonic phonons by finite displacements in r²SCAN", "program": "The DFT code for the forces and phonopy 4.13 for the interpolation, with our own scripts for the force constants and sums", "known_error": "In our tests of r²SCAN on insulators without moments, the highest optical frequency at Γ, without any longitudinal shift, was typically 1.3% from the measured one (91 crystals) and the entropy at 298 K 1.2% (62), with nine in ten within about 6 and 4%, but one soft polar mode was 30% too low."}, "notes": ["The force constants are from frozen waves at 8 distinct wavevectors, on a superlattice that is at least 13 Å across.", "The LO–TO splitting is from Born charges and ε∞ found by perturbation theory with r²SCAN.", "The optical frequencies at Γ are without the shift of the longitudinal modes.", "The sums over the modes are given whether or not the crystal survives to each temperature, and leave out anharmonicity and thermal expansion.", "An instability between the calculated wavevectors could be missed, as could a weak one to a uniform strain.", "The Debye temperature is that of a Debye spectrum with the same mean frequency, and can lie far from the usual one, which rests on the sound waves.", "The dispersion's lines are in the reciprocal axes of the conventional cell, and run from Γ up to the wave that doubles the primitive cell. A point with * is interpolated, which is least sure for the lowest branches, and can make a real mode imaginary. At ζ = 0 the longitudinal modes have their shift for that direction.", "The remaining notes are on the crystal's structure and ground state.", "The gap in r²SCAN is typically 20 to 30% too narrow, by our tests."], "caution": "The crystal's structure or ground state is in some doubt; see the notes after the results.", "values": {"has_imaginary_modes": false, "highest_frequency_cm-1": 572, "optical_frequencies_at_gamma_cm-1": [139, 139, 143, 143, 188, 256, 353, 353, 419, 419, 423, 464], "highest_longitudinal_frequency_at_gamma_cm-1": 571, "frequencies_at_zone_boundary_cm-1": {"A": [79, 79, 93, 93, 134, 152, 159, 159, 278, 360, 360, 414, 414, 464, 572], "L": [108, 119, 146, 157, 166, 167, 179, 233, 272, 312, 355, 359, 428, 494, 510], "M": [123, 126, 142, 156, 162, 174, 180, 240, 241, 311, 348, 368, 427, 481, 524]}, "dispersion_cm-1": {"(ζ, 0, 0)": {"ζ = 0": [0, 0, 0, 139, 139, 143, 161, 188, 256, 353, 419, 419, 423, 464, 505], "ζ = 1/8*": [41, 46, 74, 139, 148, 154, 166, 185, 249, 349, 389, 419, 445, 453, 513], "ζ = 1/4": [76, 89, 136, 139, 160, 166, 172, 198, 235, 332, 363, 416, 424, 473, 520], "ζ = 3/8*": [104, 124, 135, 157, 165, 170, 179, 226, 235, 316, 349, 386, 427, 482, 522], "ζ = 1/2": [123, 126, 142, 156, 162, 174, 180, 240, 241, 311, 348, 368, 427, 481, 524]}, "(ζ, ζ, 0)": {"ζ = 0": [0, 0, 0, 139, 139, 143, 161, 188, 256, 353, 419, 419, 423, 464, 505], "ζ = 1/6*": [92, 100, 144, 149, 155, 170, 177, 203, 231, 331, 358, 396, 432, 482, 515], "ζ = 1/4": [124, 139, 143, 156, 163, 175, 200, 226, 231, 308, 345, 363, 442, 498, 504], "ζ = 1/3*": [137, 137, 155, 163, 168, 168, 217, 231, 231, 298, 345, 345, 450, 499, 499], "ζ = 1/2": [123, 126, 142, 156, 162, 174, 180, 240, 241, 311, 348, 368, 427, 481, 524]}, "(0, 0, ζ)": {"ζ = 0": [0, 0, 0, 139, 139, 143, 143, 232, 256, 353, 353, 419, 419, 464, 571], "ζ = 1/8*": [23, 23, 37, 131, 131, 149, 149, 221, 262, 354, 354, 418, 418, 464, 571], "ζ = 1/4*": [45, 45, 74, 119, 119, 154, 154, 200, 270, 356, 356, 417, 417, 464, 572], "ζ = 3/8*": [65, 65, 104, 104, 108, 158, 158, 174, 276, 359, 359, 415, 415, 464, 572], "ζ = 1/2": [79, 79, 93, 93, 134, 152, 159, 159, 278, 360, 360, 414, 414, 464, 572]}}, "density_of_states": {"bin_width_cm-1": 40, "percent_of_modes": [0, 2, 8, 19, 18, 9, 3, 4, 9, 6, 7, 2, 10, 2, 0]}, "mean_frequency_cm-1": 264, "mean_frequency_by_element_cm-1": {"Y": 183, "O": 400, "Se": 152}, "debye_temperature_of_the_mean_frequency_K": 506, "widest_gap_cm-1": 19, "branch_groups": [{"branches": 9, "range_cm-1": [0, 278], "kinetic_energy_percent": {"Y": 63, "Se": 33}}, {"branches": 6, "range_cm-1": [297, 572], "kinetic_energy_percent": {"O": 94}}], "zero_point_energy_meV_per_atom": 49.0, "vibrational_free_energy_meV_per_atom": {"50 K": 49, "100 K": 47, "200 K": 35, "298 K": 14, "600 K": -90, "1000 K": -285}, "vibrational_entropy_J_per_K_mol_atoms": {"50 K": 1.4, "100 K": 6.3, "200 K": 16.5, "298 K": 24.4, "600 K": 40.4, "1000 K": 52.9}, "isochoric_heat_capacity_J_per_K_mol_atoms": {"50 K": 3.8, "100 K": 10.8, "200 K": 18.3, "298 K": 21.4, "600 K": 23.9, "1000 K": 24.6}, "isochoric_specific_heat_at_298_K_J_per_g_K": 0.37, "mean_on_site_force_constant_N_per_m": {"Y": 204, "O": 159, "Se": 115}, "rms_displacement_along_one_axis_at_298_K_Å": {"Y": 0.065, "O": 0.076, "Se": 0.073}, "rms_displacement_along_one_axis_at_0_K_Å": {"Y": 0.035, "O": 0.054, "Se": 0.039}, "rms_displacement_by_axis_at_298_K_Å": {"Y": {"c": 0.065, "perpendicular to c": 0.065}, "O": {"c": 0.073, "perpendicular to c": 0.077}, "Se": {"c": 0.068, "perpendicular to c": 0.075}}}, "structure": {"cell": {"a": 3.833, "c": 6.804}, "sites": [["Y", "2d", "1/3", "2/3", 0.2912], ["O", "2d", "1/3", "2/3", 0.6254], ["Se", "1a", 0, 0, 0]], "relaxed_in": "r²SCAN", "starting_structure": "a calculated one from the Materials Project"}, "ground_state": {"method": "r²SCAN", "program": "dft", "energy_above_hull_meV_per_atom": 0, "magnetic_order": "none"}, "notes_on_the_results": {"notes": ["The zone's boundary is listed only where a wave doubles the cell. The softest mode there has 87% of its kinetic energy on Y and 13% on O, and moves the atoms mostly perpendicular to c. Y moves furthest.", "The remaining notes are on the crystal's structure and ground state.", "Learned potentials relaxed some other structures of this formula and put them higher, and DFT didn't calculate them, so one may still be lower."]}, "run_times": {"this_property": ["r²SCAN single point, 22 runs: from 7 s (5 atoms, 192 k-points) to 33 s (10 atoms, 96 k-points) on 4 vCPUs (AMD EPYC), summing to 7.2 min.", "r²SCAN single point, 19 runs (20 atoms, 48 k-points): 15 to 23 s each on 16 vCPUs (AMD EPYC), summing to 5.5 min.", "r²SCAN DFPT permittivity and Born charges with their ground state (5 atoms, 196 k-points, further k-points of its own for the field's response): 14 s on 4 vCPUs (AMD EPYC).", "phonopy, phonon spectrum and thermal properties from given force constants (5 atoms): 2 s on 4 vCPUs (AMD EPYC).", "phonopy, phonon density of states from given force constants (5 atoms): 2 s on 4 vCPUs (AMD EPYC).", "phonopy, phonon dispersion from given force constants (5 atoms): 2 s on 4 vCPUs (AMD EPYC).", "Together these used 2.0 vCPU-hours."]}}